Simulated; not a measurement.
{"formula": "Sc6Ag5Bi", "space_group": "Immm", "property": "electric field gradients and quadrupole couplings", "method": {"name": "r²SCAN", "program": "dft", "known_error": "In our tests on 74 crystals, 83 quadrupole couplings of various elements lay typically 10% from the measured ones, and within 25% four times in five, though small ones can be far off."}, "notes": ["The gradients are for atoms at rest. Vzz is the tensor's principal value of largest size. A coupling is the size of eQVzz/h, for the isotope's tabulated quadrupole moment Q (Stone, IAEA, INDC(NDS)-0833, 2021, and for Bi arXiv:2503.19488). A site's number counts its element's sites in the structure's order. The gradients are calculated with harder PAW data than usual, which can change the gradients at elements other than Bi by about a tenth.", "Spin–orbit coupling is left out, which can move the gradients at and beside Bi. In our tests it moved some heavy elements' by next to nothing, and Bi's in Bi₂Se₃ by over half."], "caution": "Some of these results are doubtful; see the notes after them.", "structure": {"cell": {"a": 4.882, "b": 6.904, "c": 14.785}, "sites": [["Sc", "4g", 0, 0.2377, 0], ["Sc", "8l", 0, 0.2554, 0.3287], ["Ag", "2b", 0, 0.5, 0.5], ["Ag", "4i", 0, 0, 0.1656], ["Ag", "4j", 0.5, 0, 0.3261], ["Bi", "2c", 0.5, 0.5, 0]], "relaxed_in": "r²SCAN", "starting_structure": "a calculated one from the Alexandria database"}, "values": {"sites": {"Sc1": {"Vzz_1e21_V_per_m2": -0.94, "asymmetry": 0.92, "isotope": "45Sc", "quadrupole_coupling_size_MHz": 4.98, "highest_NQR_line_MHz": 0.969}, "Sc2": {"Vzz_1e21_V_per_m2": 1.13, "asymmetry": 0.09, "isotope": "45Sc", "quadrupole_coupling_size_MHz": 6.02, "highest_NQR_line_MHz": 1.29}, "Ag1": {"Vzz_1e21_V_per_m2": 7.99, "asymmetry": 0.14}, "Ag2": {"Vzz_1e21_V_per_m2": -0.7, "asymmetry": 0.01}, "Ag3": {"Vzz_1e21_V_per_m2": 3.26, "asymmetry": 0.86}, "Bi": {"Vzz_1e21_V_per_m2": -4.94, "asymmetry": 0.13, "Vzz_axis": "along a", "isotope": "209Bi", "quadrupole_coupling_size_MHz": 50.4, "highest_NQR_line_MHz": 8.39}}}, "ground_state": {"method": "r²SCAN", "program": "dft", "energy_above_hull_meV_per_atom": 49, "magnetic_order": "none"}, "notes_on_the_results": {"notes": ["By Löwdin's projections, Bi's p orbital along the axis of Vzz holds 1.39 electrons, and the two across it 1.36 each on average. These counts move charge from anions to cations, so they compare only between sites with like neighbours, and to about 0.03 electron. In our tests an imbalance of under 0.2 electron followed the gradient poorly.", "At Sc1, Sc2, Ag1, Ag2 and Ag3, a coarser mesh of k-points may change the gradient by up to a quarter, or by 0.04 × 10²¹ V/m² where it is small.", "Where the asymmetry is near 1, Vzz's sign and axis say little."]}, "run_times": {"this_property": ["r²SCAN single point with electric field gradients, 2 runs (12 atoms, 800 eV cutoff): 28 s (360 k-points) and 63 s (960 k-points) on 16 vCPUs (AMD EPYC).", "r²SCAN single point (12 atoms, 360 k-points): 13 s on 16 vCPUs (AMD EPYC).", "Together these used 28 vCPU-minutes."]}}